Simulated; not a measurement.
{"formula": "KIO3", "space_group": "R3m", "property": "the electronic and static permittivities, Born charges and optical vibrations at Γ", "method": {"name": "the dielectric response, starting from the crystal as relaxed in B3LYP", "program": "our DFT code", "run_in": "B3LYP", "as_run": ["Our DFT code calculated the response to a field and the vibrations at Γ by perturbation theory in B3LYP, for the relaxed crystal."], "by_quantity": ["birefringence: B3LYP, of the electrons alone, at long wavelengths; in size", "refractive index: B3LYP, of the electrons alone, at long wavelengths"], "in_general": "Perturbation theory gives the electronic permittivity and, except in most magnets, the Born charges. Where it can't take the ground state's functional, another stands in. Harmonic vibrations give the ions' part. Against measurements, r²SCAN's electronic permittivity was typically 5% off (HSE06's 2%), at worst 31% high or 66% low, and the top frequency 3%. Across 120 crystals, r²SCAN's static permittivity was typically 4% off below 20, and 21% above. Our DFT code gives the electrons' response and force constants. A repeat uses VASP. Our own scripts take slopes where runs give only forces or Berry phases, impose symmetry and sum rules, find the modes, and apply Gonze and Lee's formulas.", "caveats": ["At room temperature the crystal is triclinic, so a measurement may be of that form and not of this one."]}, "notes": ["Our DFT code calculated the response to a field and the vibrations at Γ by perturbation theory in B3LYP, for the relaxed crystal."], "values": {"electronic_permittivity": 2.91, "static_permittivity": 8.2, "refractive_index": 1.707, "birefringence": 0.115, "lowest_optical_vibration_at_Γ_in_cm⁻¹": 78, "highest_vibration_at_Γ_without_the_longitudinal_shift_in_cm⁻¹": 763, "highest_vibration_at_Γ_with_the_longitudinal_shift_in_cm⁻¹": 812}, "structure": {"cell": {"a": 6.324, "c": 8.425}, "sites": [["K", "3a", 0, 0, 0], ["I", "3a", 0, 0, 0.5247], ["O", "9b", 0.1474, 0.8526, 0.4258]], "relaxed_in": "B3LYP", "starting_structure": "a calculated one from the Materials Project"}, "notes_on_the_results": {"notes": ["Electronic permittivity ε∞, with the ions held: 3.04 in the plane of a and b and 2.66 along c, with a mean of 2.91. Well below the gap and above the vibrations, the mean gives a refractive index of 1.707, and the birefringence is 0.115, with the lower index for a field along c.", "Born charges in e, as means over directions: K +1.23, I +3.29 (principal values +2.56, +3.65 and +3.65), O −1.51 (principal values −2.69, −0.94 and −0.90). For a shift and a field along c they are +1.17, +2.56 and −1.24.", "Static permittivity, with the ions free and the cell held: 9.34 in the plane of a and b and 6.05 along c, with a mean of 8.25. Of the 5.33 that the ions add to the mean, 3.44 comes from the vibration at 82 cm⁻¹ (kinetic energy 80% K and 11% O), 0.83 from that at 94 cm⁻¹ (82% K and 13% I) and 0.46 from that at 732 cm⁻¹ (87% O and 13% I). The polar vibrations' mean frequency, weighted by what each adds and taken over inverse squares, is 93 cm⁻¹.", "Optical vibrations at Γ, without the longitudinal shift, in cm⁻¹: 78, 82* (×2), 94*, 159* (×2), 293* (×2), 343*, 732* (×2), 763*. Those marked * are infrared-active. The lowest one's kinetic energy is 100% O, and the highest one's 92% O. With the field that a long polar wave brings, the highest frequency in any direction is 812 cm⁻¹, and that vibration's kinetic energy is 86% O and 14% I."]}, "run_times": {"this_calculation": ["Our DFT code, B3LYP DFPT Γ-point phonons with their ground state (5 atoms, 108 k-points): 4.5 min on 16 vCPUs (Intel Xeon).", "Our DFT code, B3LYP single point (5 atoms, 32 k-points): 11 s on 16 vCPUs (Intel Xeon).", "Our DFT code, B3LYP DFPT permittivity and Born charges with their ground state, 2 runs (5 atoms): 64 s (32 k-points) and 3.6 min (108 k-points) on 16 vCPUs.", "Together these used 2.5 vCPU-hours."]}}